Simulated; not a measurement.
{"subject": "A step of wet etching: the Si–O bond of Si(CH₃)₃–OSi(OH)₃, attacked in water by HF with H₃PO₄, with 3 further water molecules", "context": "The cluster is a free molecule that stands for one site of a silylated oxide or low-k film, with no lattice to hold it. The etchant is met in hot phosphoric acid with a fluoride. Clusters and etchants are crossed systematically, so this needn't be a workable etch, and one step's rate isn't a film's etch rate.", "cluster_smiles": "C[Si:1](C)(C)[O:2][Si](O)(O)O", "etchant_smiles": "[FH:3].OP(O)(O)=O", "numbered_atoms": "1 is the centre, 2 leaves it, and 3 or an atom like it attacks. Protons on N, O, S and halogens are free to move, so the names are of the starting forms.", "total_charge": 0, "method": {"search": "A learned potential (OrbMol-v2), with a correction for the solvent that we fitted to DFT, searched at random for the complexes, intermediates and saddles, with protons passing directly or by way of the other molecules. It kept only paths on which the named etchant breaks the named bond, though a water may bind the centre too, and which leave the cluster's other bonds whole. So an attack by another of the molecules, on another bond or on a capping group may be faster. Most of that search ran on a quicker network that we taught to copy the potential, which then refined the lowest. All structures are closed shells, so no path by way of radicals, or of the solid's own electrons and holes, was searched.", "structures_and_vibrations": "B3LYP-D4 in PySCF, in a C-PCM continuum of water with SMD's radii (but at least 2 Å for metals), then converged the lowest candidates, followed each saddle downhill to both its ends by relaxations in short steps, and gave the vibrations, by differences of its forces. Its basis is def2-SVP on H to F, and def2-TZVP on heavier atoms without the main groups' f functions, with diffuse functions on N, chalcogens and halogens. Every structure, vibration and energy here is from DFT or beyond. ", "energies": "Final energies are single points by PySCF, in the def2-TZVPD basis with density fitting, in SMD's continuum of water at 25 °C, with SMD18's radii for Br and I and at least 2 Å for each metal. Elements past Kr have def2's scalar-relativistic core potentials, and there is no other relativity, no spin–orbit coupling and no counterpoise correction. The second continuum is C-PCM, with 1.2 times the van der Waals radii (1.32 Å for H, and at least 2.4 Å for metals) and no surface tensions. The values in a vacuum are on the same structures. There most ions with two or more negative charges don't bind their last electrons, which only the basis holds in. CCSD(T) is a composite estimate of its basis limit in a vacuum, with ωB97M-V's solvation energy added: Hartree–Fock in quadruple zeta, MP2's correlation extrapolated from triple and quadruple zeta (both by PySCF), and Psi4's DLPNO-CCSD(T) less its local MP2 in triple zeta, with its normal cut-offs, but for a tight one on pairs and looser ones on triples. The bases are jun-cc-pV(n+d)Z for H, B to F and Al to Cl, cc-pwCVnZ for the d block, and aug-cc-pwCVnZ less its highest diffuse shell for the heavier p block, with core potentials from Cu on. The d block's outer cores and the heavier p block's d shells are correlated, and other cores are frozen. On 14 small reactions of ours, the local approximation was 0.014 eV (0.6% of their mean size) from canonical CCSD(T) on average, and at most 0.04 eV (3%), and bound every complex a little too weakly.", "charges_and_bond_orders": "Charges, Wiberg's bond orders (both in intrinsic atomic orbitals) and frontier levels are ωB97M-V's in SMD. Atoms are numbered by their lines in that point's own structure, and angles are in degrees.", "free_energies": "A free energy adds to each method's energy the zero-point and thermal terms of a rigid rotor and harmonic oscillator, with Grimme's free-rotor entropy for soft modes, at 1 mol/L. Each state is the lowest arrangement that was found for it, with no symmetry number or entropy of conformers, so values are for one bond. Changes of conformer and of hydrogen bonds, the moves of protons away from an intermediate's centre or within the reactants' and products' complexes, and a metal's uptake of water are all taken to be fast.", "barriers_and_rates": "The barrier is the largest rise in free energy along the path, from the separate reactants, their complex, or any intermediate that is reached before that rise's top. B3LYP-D4, with estimated thermal terms, judges which minima off the path are so reached. But where such a minimum seemed deep enough to raise the barrier, and its way in lay within about 30 kJ/mol of that top, ωB97M-V at 25 °C settles it for all methods. Every method's barrier is along the path that is lowest by ωB97M-V, which needn't be its own lowest. Rates are Eyring's, with no tunnelling or recrossing. The continuum is that of pure water at 25 °C at every temperature, which is a rough stand-in for a hot or concentrated bath, and its own entropy is counted in the energy. Bringing molecules together costs a gas's entropy here, so a barrier from the separate reactants probably grows too fast with temperature, by roughly 15 kJ/mol in 100 K, and these rates give no reliable activation energy."}, "known_errors": "These calculations missed their check against measurements, in every method. On 31 measured rates of molecules in water, ωB97M-V's barriers are 13 kJ/mol (17%) off on average, which is over a hundredfold in rate. It orders 49 of 53 clearly different pairs of molecules' rates rightly, but its differences are about as far off as the measured ones are large. Against 19 etch rates of Si, Ge and their compounds, each taken as one site's barrier, it's 27 kJ/mol (30%) off, and orders only 16 of 21 clear pairs rightly, so it doesn't predict selectivities. Its 22 activation energies are 30 kJ/mol (51%) too low on average. No molecule tested an oxidation, fluoride's attack on Si, or any bond of Si or Ge but Si–O, and nothing tested HfO₂, ZrO₂, a low-k film or any III–V compound but AlN. For Si–O bonds, ωB97M-V's barriers are 13 kJ/mol (19%) too high on average for four methylsiloxanes with H₃O⁺ and OH⁻, but 30 (30%) too low against six etch rates of silica. In our own tests, three new searches in place of the one, with an earlier and less thorough way of following them up, moved 102 barriers by 4 kJ/mol (6%) on average, 13 of them by over 10, and by at most 26. Converging and vibrating the structures again in a triple-zeta basis on every atom moved 21 smaller cases' barriers by 1.2 kJ/mol (1.4%) on average, and by at most 4. The forces leave out the grid's response. Adding it, on a finer grid, moved 34 structures' free energies by 0.3 kJ/mol on average (0.4% of a typical barrier), and by at most 3.", "separate_reactants": {"about": "The zero of every level is the cluster alone at 1 mol/L, and the etchant together with its waters at 1 mol/L, each in the continuum. That leaves out the coming together of HF and H₃PO₄ from a dilute bath, whose free energy is +3 kJ/mol by ωB97M-V at 1 mol/L, from three waters round each.", "cluster": {"centre": "Si2", "centre's_charge": 1.6, "centre's_neighbours": [{"atoms": "Si2–O5", "group": "O(Si), which leaves", "length_ang": 1.676, "bond_order": 0.69, "charge": -1.01, "hydrogen_bonds_accepted": 0}, {"atoms": "Si2–C1", "group": "CH₃", "length_ang": 1.861, "bond_order": 0.84, "charge": -0.91, "angle_from_the_leaving_atom": 106}, {"atoms": "Si2–C3", "group": "CH₃", "length_ang": 1.864, "bond_order": 0.83, "charge": -0.92, "angle_from_the_leaving_atom": 108}, {"atoms": "Si2–C4", "group": "CH₃", "length_ang": 1.864, "bond_order": 0.83, "charge": -0.92, "angle_from_the_leaving_atom": 108}], "highest_filled_eV": -10.325, "lowest_empty_eV": 0.655, "imaginary_modes_counted_as_real_per_cm": ["32i"]}, "etchant_with_its_waters": {"molecules": "H₃PO₄ + HF + 3 H₂O", "highest_filled_eV": -11.449}}, "mechanism": "direct: no adduct of the new group was found to lie on the path", "lowest_path_found": [{"point": "the reactants' complex", "molecules": "Si₂C₃H₁₂O₄ + H₃PO₄ + HF + 3 H₂O", "free_energy_at_25_C_kJ_per_mol": {"ωB97M-V": 14.3, "PBE0-D3(BJ)": 9.6, "r²SCAN-D4": 8.8, "LC-ωPBE-D3(BJ)": 14.2, "ωB97M-V in C-PCM": 17.8}, "energy_without_thermal_terms_by_ωB97M-V_kJ_per_mol": -55.8, "centre": "Si2", "centre's_charge": 1.57, "centre's_neighbours": [{"atoms": "Si2–O5", "group": "O(Si), which leaves", "length_ang": 1.704, "bond_order": 0.66, "charge": -0.98, "hydrogen_bonds_accepted": 1}, {"atoms": "Si2–C1", "group": "CH₃", "length_ang": 1.861, "bond_order": 0.84, "charge": -0.91, "angle_from_the_leaving_atom": 108}, {"atoms": "Si2–C3", "group": "CH₃", "length_ang": 1.859, "bond_order": 0.85, "charge": -0.9, "angle_from_the_leaving_atom": 106}, {"atoms": "Si2–C4", "group": "CH₃", "length_ang": 1.862, "bond_order": 0.84, "charge": -0.91, "angle_from_the_leaving_atom": 108}]}, {"point": "saddle 1", "what": "Between the two ends of its descents, Si2–F10 forms, Si2–O5 breaks, H31 moves from F10 to O17 and H32 moves from O11 to O5.", "unstable_mode_per_cm": "379i", "that_mode_mostly_changes": ["O5–H32", "O11–H32"], "free_energy_at_25_C_kJ_per_mol": {"ωB97M-V": 91.4, "PBE0-D3(BJ)": 94.7, "r²SCAN-D4": 88.0, "LC-ωPBE-D3(BJ)": 92.7, "ωB97M-V in C-PCM": 102.6}, "energy_without_thermal_terms_by_ωB97M-V_kJ_per_mol": 30.3, "centre": "Si2", "centre's_charge": 1.54, "centre's_neighbours": [{"atoms": "Si2–O5", "group": "O(Si), which leaves", "length_ang": 2.04, "bond_order": 0.32, "charge": -0.97, "hydrogen_bonds_accepted": 1}, {"atoms": "Si2–C1", "group": "CH₃", "length_ang": 1.879, "bond_order": 0.84, "charge": -0.88, "angle_from_the_leaving_atom": 88}, {"atoms": "Si2–C3", "group": "CH₃", "length_ang": 1.875, "bond_order": 0.84, "charge": -0.89, "angle_from_the_leaving_atom": 93}, {"atoms": "Si2–C4", "group": "CH₃", "length_ang": 1.883, "bond_order": 0.84, "charge": -0.87, "angle_from_the_leaving_atom": 87}, {"atoms": "Si2–F10", "group": "F", "length_ang": 1.853, "bond_order": 0.38, "charge": -0.62, "hydrogen_bonds_accepted": 1, "angle_from_the_leaving_atom": 174}], "other_changing_bonds": [{"atoms": "O5–H32", "length_ang": 1.294, "bond_order": 0.33}, {"atoms": "O11–H32", "length_ang": 1.131, "bond_order": 0.5}]}, {"point": "the products' complex", "molecules": "SiC₃H₉F + SiH₄O₄ + H₃PO₄ + 3 H₂O", "free_energy_at_25_C_kJ_per_mol": {"ωB97M-V": 9.4, "PBE0-D3(BJ)": 9.4, "r²SCAN-D4": 4.7, "LC-ωPBE-D3(BJ)": 13.1, "ωB97M-V in C-PCM": 15.6}, "energy_without_thermal_terms_by_ωB97M-V_kJ_per_mol": -55.1, "centre": "Si2", "centre's_charge": 1.65, "centre's_neighbours": [{"atoms": "Si2–O5", "group": "OH(Si), which leaves", "length_ang": 4.077, "bond_order": 0, "charge": -0.93, "hydrogen_bonds_accepted": 0}, {"atoms": "Si2–C1", "group": "CH₃", "length_ang": 1.854, "bond_order": 0.85, "charge": -0.91}, {"atoms": "Si2–C3", "group": "CH₃", "length_ang": 1.854, "bond_order": 0.85, "charge": -0.92}, {"atoms": "Si2–C4", "group": "CH₃", "length_ang": 1.856, "bond_order": 0.84, "charge": -0.92}, {"atoms": "Si2–F10", "group": "F", "length_ang": 1.67, "bond_order": 0.57, "charge": -0.57, "hydrogen_bonds_accepted": 1}]}], "barrier": {"at_25_C_kJ_per_mol": {"ωB97M-V": 91.4, "PBE0-D3(BJ)": 94.7, "r²SCAN-D4": 88.0, "LC-ωPBE-D3(BJ)": 92.7, "ωB97M-V in C-PCM": 102.6}, "range_over_the_methods_kJ_per_mol": 14.6, "that_range_as_percent_of_ωB97M-V's_barrier": 16, "by_ωB97M-V_it_runs": "from the separate reactants to saddle 1", "its_parts_by_ωB97M-V_kJ_per_mol": {"energy_in_a_vacuum": 15.0, "the_continuum": 15.3, "zero_point_energy": 4.0, "thermal_enthalpy": -0.3, "minus_T_times_entropy": 57.4}, "the_same_rise_by_the_structures'_B3LYP-D4_kJ_per_mol": 97.6}, "rates": [{"celsius": 25, "barrier_by_ωB97M-V_kJ_per_mol": 91.4, "log10_of_the_rate_per_second_with_1_mol_per_L_of_etchant_with_its_parts_together": {"ωB97M-V": -3.2, "PBE0-D3(BJ)": -3.8, "r²SCAN-D4": -2.6, "LC-ωPBE-D3(BJ)": -3.5, "ωB97M-V in C-PCM": -5.2}}, {"celsius": 80, "barrier_by_ωB97M-V_kJ_per_mol": 102.7, "log10_of_the_rate_per_second_with_1_mol_per_L_of_etchant_with_its_parts_together": {"ωB97M-V": -2.3, "PBE0-D3(BJ)": -2.8, "r²SCAN-D4": -1.8, "LC-ωPBE-D3(BJ)": -2.5, "ωB97M-V in C-PCM": -4.0}}, {"celsius": 160, "barrier_by_ωB97M-V_kJ_per_mol": 119.2, "log10_of_the_rate_per_second_with_1_mol_per_L_of_etchant_with_its_parts_together": {"ωB97M-V": -1.4, "PBE0-D3(BJ)": -1.8, "r²SCAN-D4": -1.0, "LC-ωPBE-D3(BJ)": -1.6, "ωB97M-V in C-PCM": -2.8}}], "net_reaction": {"about": "That bond's reaction with the neutral reagent, between separate molecules in the continuum with no explicit water, each at 1 mol/L but for water, which is pure. Against eight measured equilibria, ωB97M-V's net reactions are 28 kJ/mol (109%) too favourable for the four in which HF replaces a borate's OH, and 6 (47%) off on average for the rest. Against the NBS tables (Wagman et al., J. Phys. Chem. Ref. Data 11, Suppl. 2, 1982), ωB97M-V in SMD hydrates a lone HF 14 kJ/mol (43%) too weakly, and a water 4 kJ/mol (16%) too strongly, which by itself makes the side with HF too high.", "smiles": "C[Si](C)(C)O[Si](O)(O)O + F >> C[Si](C)(C)F + O[Si](O)(O)O", "free_energy_at_25_C_kJ_per_mol": {"ωB97M-V": -38.7, "PBE0-D3(BJ)": -36.5, "r²SCAN-D4": -41.7, "LC-ωPBE-D3(BJ)": -35.2, "CCSD(T)": -36.7, "ωB97M-V in C-PCM": -35.7}, "energy_without_thermal_terms_by_ωB97M-V_kJ_per_mol": -29.1}, "other_saddles_or_held_points": {"about": "These are the structures' own B3LYP-D4 energies, with no thermal terms, above the reactants' complex. None is on the paths above.", "list": [{"between": ["the products' complex", "an adduct"], "is_a_saddle": true, "energy_kJ_per_mol": 109.1, "changing_bonds_ang": ["Si–O 2.02", "O–H 1.33", "O–H 1.11", "O–H 1.46", "O–H 1.05"]}, {"between": ["the reactants' complex", "an adduct"], "is_a_saddle": true, "energy_kJ_per_mol": 109.4, "changing_bonds_ang": ["Si–F 2.11", "F–H 1.50", "O–H 1.14", "O–H 1.28"]}]}, "starts_in_the_search": 8372, "series": ["Si–OSi(OH)₃, with OH or CH₃ on the centre, in which what changes is the number of CH₃ groups on the centre", "Si(CH₃)₃–OSi(OH)₃ with each etchant"], "structures_ang": {"the separate cluster": ["C 0.528 1.488 2.069", "Si 0.647 0.422 0.548", "C 1.447 1.340 -0.864", "C 1.530 -1.180 0.903", "O -0.928 0.057 0.106", "Si -1.859 -0.747 -0.932", "O -2.754 -1.910 -0.203", "O -0.844 -1.360 -2.069", "O -3.027 0.198 -1.583", "H 0.018 0.955 2.888", "H -0.031 2.415 1.860", "H 1.535 1.771 2.421", "H 0.890 2.262 -1.099", "H 1.481 0.718 -1.773", "H 2.481 1.623 -0.605", "H 1.024 -1.739 1.708", "H 1.561 -1.822 0.007", "H 2.569 -0.990 1.221", "H -2.290 -2.606 0.285", "H -1.220 -1.874 -2.798", "H -2.757 0.979 -2.088"], "the reactants' complex": ["C 2.355 1.043 0.614", "Si 2.025 -0.507 -0.362", "C 1.623 -0.138 -2.139", "C 3.433 -1.716 -0.217", "O 0.636 -1.247 0.293", "Si 0.248 -1.919 1.748", "O -1.269 -2.500 1.626", "O 0.421 -0.835 2.950", "O 1.280 -3.125 2.132", "F -0.021 3.234 -1.316", "O -2.702 0.996 -2.416", "P -2.239 0.510 -1.015", "O -1.499 -0.860 -1.226", "O -3.595 0.222 -0.299", "O -1.367 1.485 -0.271", "O -3.185 -0.598 2.124", "O -0.917 2.242 -3.767", "O -1.242 1.254 2.466", "H 2.598 0.807 1.662", "H 1.479 1.709 0.603", "H 3.208 1.591 0.181", "H 2.509 0.296 -2.633", "H 1.343 -1.054 -2.684", "H 0.797 0.584 -2.227", "H 4.336 -1.300 -0.695", "H 3.673 -1.927 0.837", "H 3.191 -2.669 -0.714", "H -2.022 -1.889 1.810", "H -0.114 -0.006 2.866", "H 1.460 -3.821 1.483", "H -0.557 2.517 -0.873", "H -1.984 1.459 -2.992", "H -0.695 -1.021 -0.648", "H -3.513 -0.124 0.655", "H -3.918 -0.720 2.748", "H -2.618 0.134 2.474", "H -0.430 2.696 -3.048", "H -0.273 1.634 -4.164", "H -1.227 2.104 2.931", "H -1.227 1.459 1.501"], "saddle 1": ["C 0.703 -1.387 1.091", "Si 0.695 0.491 1.004", "C 0.848 1.402 2.636", "C 0.484 1.467 -0.592", "O -1.341 0.426 1.121", "Si -2.448 1.479 1.630", "O -3.060 1.114 3.108", "O -3.621 1.450 0.462", "O -1.956 3.036 1.724", "F 2.527 0.472 0.727", "O -2.057 -1.174 -0.555", "P -2.328 -0.740 -2.007", "O -3.520 -1.661 -2.532", "O -2.857 0.750 -1.979", "O -1.217 -0.873 -2.984", "O 1.280 -1.792 -2.583", "O 3.170 -0.465 -1.526", "O 5.106 -2.162 -1.290", "H 0.752 -1.820 0.080", "H 1.599 -1.724 1.635", "H -0.185 -1.794 1.593", "H 0.807 2.493 2.483", "H 0.050 1.128 3.342", "H 1.814 1.171 3.111", "H 1.390 2.045 -0.830", "H -0.368 2.158 -0.545", "H 0.301 0.777 -1.430", "H -3.224 0.184 3.324", "H -4.429 1.974 0.576", "H -1.395 3.311 2.464", "H 2.927 -0.091 -0.614", "H -1.721 -0.425 0.223", "H -4.304 -1.682 -1.956", "H -3.235 1.051 -1.102", "H 1.164 -2.624 -2.099", "H 0.364 -1.414 -2.676", "H 3.936 -1.128 -1.409", "H 2.358 -0.976 -1.923", "H 5.970 -1.729 -1.203", "H 5.024 -2.717 -0.497"], "the products' complex": ["C 1.105 -4.627 0.637", "Si 0.905 -2.807 0.930", "C 1.453 -2.273 2.619", "C -0.783 -2.181 0.481", "O 0.445 1.198 1.537", "Si 1.691 1.538 0.546", "O 1.587 3.045 -0.074", "O 3.016 1.291 1.463", "O 1.695 0.560 -0.788", "F 1.960 -2.070 -0.134", "O -3.118 0.810 -2.004", "P -1.744 1.404 -1.567", "O -1.645 1.736 -0.113", "O -1.607 2.645 -2.509", "O -0.669 0.337 -2.009", "O 0.806 3.514 -2.688", "O -4.023 -1.066 -0.466", "O -0.690 4.267 0.517", "H 2.140 -4.950 0.837", "H 0.848 -4.894 -0.400", "H 0.436 -5.189 1.310", "H 1.392 -1.179 2.728", "H 2.489 -2.589 2.820", "H 0.802 -2.728 3.384", "H -0.845 -1.088 0.594", "H -1.039 -2.442 -0.559", "H -1.532 -2.641 1.148", "H 0.812 3.602 0.231", "H 3.896 1.448 1.089", "H 1.919 -0.383 -0.642", "H -4.566 -1.716 -0.942", "H -3.481 0.064 -1.412", "H -0.429 1.287 1.087", "H -0.651 3.008 -2.599", "H 1.308 2.989 -3.331", "H 1.212 3.313 -1.811", "H 0.233 0.421 -1.584", "H -3.272 -1.576 -0.118", "H -1.205 3.445 0.345", "H -0.849 4.479 1.449"]}, "run_times": ["search by a learned potential (OrbMol-v2) plus a model of solvation (40 atoms): 1,079 s on 32 vCPUs (AMD EPYC).", "convergence of saddles, with the descents to their ends, by B3LYP-D4 in C-PCM water, in PySCF, 3 runs (40 atoms): 1,557 to 4,666 s each on 16 vCPUs (AMD EPYC, Intel Xeon).", "relaxation of the lowest candidates by B3LYP-D4 in C-PCM water, in PySCF, 2 runs (40 atoms): 1,029 to 1,244 s each on 16 vCPUs (AMD EPYC).", "vibrations by B3LYP-D4 in C-PCM water, in PySCF, 6 runs (40 atoms): 958 to 1,216 s each on 32 vCPUs (AMD EPYC).", "def2-TZVPD single points in PySCF, in four functionals in SMD water, and in ωB97M-V also in C-PCM and a vacuum, 6 runs (40 atoms): 728 to 1,278 s each on 16 vCPUs (AMD EPYC, Intel Xeon).", "search by a learned potential (OrbMol-v2) plus a model of solvation, 3 runs (14 to 21 atoms): 19 to 689 s each on 16 vCPUs (AMD EPYC, Intel Xeon).", "relaxation of the lowest candidates by B3LYP-D4 in C-PCM water, in PySCF, 2 runs (19 to 21 atoms): 320 to 327 s each on 8 vCPUs (AMD EPYC).", "vibrations by B3LYP-D4 in C-PCM water, in PySCF, 2 runs (19 to 21 atoms): 299 to 338 s each on 16 vCPUs (AMD EPYC).", "search by a learned potential (OrbMol-v2) plus a model of solvation, 2 runs (2 to 9 atoms): 11 to 208 s each on 4 vCPUs (AMD EPYC).", "relaxation of the lowest candidates by B3LYP-D4 in C-PCM water, in PySCF, 3 runs (2 to 14 atoms): 12 to 57 s each on 4 vCPUs (AMD EPYC).", "vibrations by B3LYP-D4 in C-PCM water, in PySCF, 3 runs (2 to 14 atoms): 7 to 202 s each on 4 vCPUs (AMD EPYC).", "def2-TZVPD single points in PySCF, in four functionals in SMD water, and in ωB97M-V also in C-PCM and a vacuum, 5 runs (2 to 21 atoms): 11 to 441 s each on 4 vCPUs (AMD EPYC, Intel Xeon)."]}